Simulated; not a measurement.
{"formula": "MgO", "crystal": "MgO", "space_group": "Fm-3m", "property": "how much a point defect lowers the lattice thermal conductivity", "of": {"defect": "Fe on Mg's site", "site": "4a (0, 0, 0)", "charge": 1, "unpaired_electrons": 5, "guest's_distance_from_that_site_in_r²SCAN_Å": 0.0, "masses_amu": {"Fe": 55.8, "Mg": 24.3}, "1e20_per_cm3_as_percent_of_the_atoms": 0.092}, "series": ["Defects on Mg's site in MgO, at a charge of +1, as scatterers of heat", "Fe on Mg's site in MgO, at each charge, as a scatterer of heat", "Fe on Mg's site in different crystals, at a charge of +1, as a scatterer of heat"], "method": {"programs": "VASP 6.6.1 for the forces, phono3py 4.13 for three-phonon scattering and the Boltzmann equation, FourPhonon 1.3 for four-phonon scattering, and our own scripts for the sum over the three lowest branches, isotope scattering (by Tamura's formula), relaxations, force constants and T-matrix", "steps": ["The defect's spin and starting structure were taken from a separate search of ours in VASP, among several structures. By that search's energies in r²SCAN, set against HSE06's band edges, this is its stable charge for Fermi levels from 0.67 to 3.25 eV above the valence-band top, in a gap of 6.54 eV.", "It was relaxed in r²SCAN in supercells of 64 and 216 sites, and from r²SCAN's structure in HSE06 and in PBEsol in 64, each at that method's own lattice constants, in a uniform background charge, with its spin held. Since one k-point can distort a defect in the small supercell, r²SCAN relaxed it there with 4 symmetric ones, and the force that one alone then leaves was taken out of the other two methods' relaxations. Its distances and stretching constants are given for the large supercell in r²SCAN, and for the small one in the other two. ", "In each of those, force constants were calculated for the guest and its first neighbours, and for any far-moved or spin-bearing atoms and their neighbours, by moves of ±0.02 Å, with symmetry used for equivalent atoms. In r²SCAN's small supercell that was done for the nearest 19 atoms, out to about the second neighbours, and every method takes the outer ones' part from there. HSE06 and PBEsol take the change from the small supercell to the large one from r²SCAN. Further out, to about 8 Å, the change in the force constants comes from the defect's strain and the pure crystal's third-order constants.", "Each phonon's rate of scattering is the T-matrix's, which holds to all orders for one defect in an endless crystal (after Mingo and others, 2010). It's averaged over the defect's orientations, multiplied by the concentration, and added to the phonon's other rates. A rate that is given for a frequency is a weighted mean over the phonons within about 12% of it, each scaled to it as the fourth power (or within about 20% and as the square, for the pure crystal's). So near a sharp resonance it can be far from the rate at that very frequency. Mass and bonds interfere, so their separate parts don't add up to the whole. A resonance here is a frequency at which one scattering channel's phase shift rises through an odd multiple of π/2, where that channel scatters as strongly as it can. It may be sharp or very broad, and is counted only if the shift goes on by at least 0.1π before it falls back. The shifts are found with the crystal's spectrum smoothed over about 0.2% of its highest frequency, so a resonance that needs a sharper feature of that spectrum, such as a flat band's edge, isn't counted. In 200 tests on coarser grids of frequencies and wavevectors, 96% gave the same result within 3%. In the others the lowest resonance moved by up to 60%, or was found on only one grid.", "The pure crystal was relaxed in each method, at 0 K and with no thermal expansion. HSE06's was relaxed in r²SCAN with the hybrid's change in the forces and stress added, as found in a supercell of 64 atoms.", "Its harmonic force constants come from moving each atom by ±0.02 Å, in r²SCAN in a supercell of 216 atoms. HSE06's and PBEsol's are those, plus the method's own difference from r²SCAN in 64 atoms. Each supercell has one k-point, away from Γ, and a cutoff of 420 eV. The dipoles' long-range part has VASP's Born charges in PBEsol, and the electronic permittivity in r²SCAN from our DFT code. It's multiplied by 1.01 in HSE06 and 0.92 in PBEsol, as fitted to their distant force constants.", "Its third- and fourth-order constants were fitted to the forces in small, randomly shaken supercells, in r²SCAN and in PBEsol. HSE06 has no fit of its own. It takes r²SCAN's, with the third order multiplied by 0.98, the ratio of the two methods' cubic forces in one shaken supercell.", "The conductivity is the lattice's alone, with three-phonon, four-phonon and natural isotope scattering, and is a mean over directions unless one is named. Relaxation times were summed over a mesh of 29,791 wavevectors, except in the three lowest branches, which our own script summed over 6,000 distinct ones that crowd towards Γ. There the three- and four-phonon rates are interpolated, with the three-phonon ones near Γ calculated on meshes two and four times as fine. For longer waves than were calculated, both are taken to fall as the square of the frequency. What the full solution of the Boltzmann equation adds to the relaxation times' result was taken from a mesh of 9,261 wavevectors, and the tunnelling between branches was added."], "known_error": "This method missed our pass mark against measurements at 300 K. For 11 impurities that give few free carriers, r²SCAN's added thermal resistivity is typically off by a factor of 1.6, either way, where the mark was 1.5. The worst three are off by 2.5 to 3, and the conductivity itself typically by 22%. Of 21 pairs of their samples that differ clearly, 15 are in the right order. A twelfth impurity gave no result. No oxide is in that check. It's much worse for dopants that give free carriers. For five in Si, 3C-SiC and GaN, the measured added resistivity is typically four times r²SCAN's, and can be far more, probably because the carriers' own scattering is left out. So these values aren't those of a crystal with that many free carriers. The change in the force constants is cut off beyond the nearest atoms, in every method alike. Against r²SCAN's own forces for a frozen sound wave, on ten dopants, that put the bonds' part of the scattering off by about 10% in the middle of the acoustic band, and by a typical factor of 1.5 (2.7 at worst) at the lowest frequencies tested, either way. Against published calculations of 12 defects, r²SCAN's added resistivity is within 40% for nine. For three shallow dopants it's about two to four times smaller than theirs, which we haven't explained."}, "results": {"r²SCAN": {"mean_conductivity_at_300_K_without_free_carriers_W_per_m_K": {"pure": 50.4, "1e17 per cm³": 50.3, "1e18 per cm³": 50.2, "1e19 per cm³": 49.2, "1e20 per cm³": 42.4, "1e21 per cm³": 24.7}, "defects_per_cm3_that_lower_it_by": {"a tenth": 5.4e+19, "half": 9.4e+20}, "with_1e20_defects_per_cm3": {"fall_at_300_K_percent": 16, "added_thermal_resistivity_at_300_K_m_K_per_kW": 3.7, "conductivity_at_300_K_with_part_of_the_scattering_W_per_m_K": {"the change of mass alone": 43.7, "the change of the bonds alone": 47.4}, "other_conductivities_W_per_m_K": {"at 200 K": {"pure": 81.8, "with_defects": 62.9}, "at 400 K": {"pure": 36.0, "with_defects": 31.8}, "at 600 K": {"pure": 22.3, "with_defects": 20.6}, "with boundaries that limit free paths to 20 nm, at 300 K": {"pure": 19.7, "with_defects": 17.7}, "with boundaries that limit free paths to 100 nm, at 300 K": {"pure": 32.9, "with_defects": 27.9}, "with boundaries that limit free paths to 1000 nm, at 300 K": {"pure": 44.2, "with_defects": 36.8}}, "below_which_half_of_the_heat_is_carried_by_relaxation_times_at_300_K": {"frequency_THz": {"pure": 6.9}, "free_path_nm": {"pure": 33}}, "mean_scattering_rates_of_phonons_at_300_K_per_ns": {"2 THz": {"by_the_defects": 0.16, "by_their_mass_alone": 0.18, "by_their_bonds_alone": 0.02, "in_the_pure_crystal": 55}, "3 THz": {"by_the_defects": 0.94, "by_their_mass_alone": 1.2, "by_their_bonds_alone": 0.096, "in_the_pure_crystal": 140}, "4 THz": {"by_the_defects": 4.8, "by_their_mass_alone": 6.1, "by_their_bonds_alone": 0.24, "in_the_pure_crystal": 300}, "6 THz": {"by_the_defects": 130, "by_their_mass_alone": 120, "by_their_bonds_alone": 1.1, "in_the_pure_crystal": 330}, "8 THz": {"by_the_defects": 53, "by_their_mass_alone": 43, "by_their_bonds_alone": 23, "in_the_pure_crystal": 370}, "12 THz": {"by_the_defects": 86, "by_their_mass_alone": 17, "by_their_bonds_alone": 84, "in_the_pure_crystal": 540}}}, "lowest_resonance": {"frequency_THz": 6.5}, "the_guest's_neighbours": [{"to": "6 O", "stretching_constant_eV_per_Å2": 2.6}], "Mg's_neighbours_in_the_pure_crystal": [{"to": "6 O", "distance_Å": 2.1, "stretching_constant_eV_per_Å2": 1.4}], "principal_stiffnesses_against_moving_that_atom_alone_eV_per_Å2": {"Fe": [15.7, 15.7, 15.7], "Mg in the pure crystal": [12.3, 12.3, 12.3]}}, "HSE06": {"mean_conductivity_at_300_K_without_free_carriers_W_per_m_K": {"pure": 51.2, "1e17 per cm³": 51.2, "1e18 per cm³": 51.1, "1e19 per cm³": 50.1, "1e20 per cm³": 43.3, "1e21 per cm³": 25.3}, "defects_per_cm3_that_lower_it_by": {"a tenth": 5.7e+19, "half": 9.7e+20}, "with_1e20_defects_per_cm3": {"fall_at_300_K_percent": 15, "added_thermal_resistivity_at_300_K_m_K_per_kW": 3.5, "conductivity_at_300_K_with_part_of_the_scattering_W_per_m_K": {"the change of mass alone": 44.5, "the change of the bonds alone": 48.1}, "other_conductivities_W_per_m_K": {"at 200 K": {"pure": 83.3, "with_defects": 64.6}, "at 400 K": {"pure": 36.7, "with_defects": 32.5}, "at 600 K": {"pure": 22.6, "with_defects": 21.0}, "with boundaries that limit free paths to 20 nm, at 300 K": {"pure": 19.8, "with_defects": 17.9}, "with boundaries that limit free paths to 100 nm, at 300 K": {"pure": 33.2, "with_defects": 28.3}, "with boundaries that limit free paths to 1000 nm, at 300 K": {"pure": 44.8, "with_defects": 37.4}}, "below_which_half_of_the_heat_is_carried_by_relaxation_times_at_300_K": {"frequency_THz": {"pure": 6.8}, "free_path_nm": {"pure": 34}}, "mean_scattering_rates_of_phonons_at_300_K_per_ns": {"2 THz": {"by_the_defects": 0.16, "by_their_mass_alone": 0.18, "by_their_bonds_alone": 0.021, "in_the_pure_crystal": 53}, "3 THz": {"by_the_defects": 0.93, "by_their_mass_alone": 1.2, "by_their_bonds_alone": 0.1, "in_the_pure_crystal": 130}, "4 THz": {"by_the_defects": 4.6, "by_their_mass_alone": 6.3, "by_their_bonds_alone": 0.25, "in_the_pure_crystal": 290}, "6 THz": {"by_the_defects": 120, "by_their_mass_alone": 120, "by_their_bonds_alone": 1.4, "in_the_pure_crystal": 330}, "8 THz": {"by_the_defects": 55, "by_their_mass_alone": 42, "by_their_bonds_alone": 23, "in_the_pure_crystal": 370}, "12 THz": {"by_the_defects": 85, "by_their_mass_alone": 17, "by_their_bonds_alone": 84, "in_the_pure_crystal": 540}}}, "lowest_resonance": {"frequency_THz": 6.6}, "the_guest's_neighbours": [{"to": "6 O"}], "Mg's_neighbours_in_the_pure_crystal": [{"to": "6 O", "distance_Å": 2.1, "stretching_constant_eV_per_Å2": 1.3}], "principal_stiffnesses_against_moving_that_atom_alone_eV_per_Å2": {"Fe": [16.3, 16.3, 16.3], "Mg in the pure crystal": [12.3, 12.3, 12.3]}}, "PBEsol": {"mean_conductivity_at_300_K_without_free_carriers_W_per_m_K": {"pure": 50.5, "1e17 per cm³": 50.5, "1e18 per cm³": 50.4, "1e19 per cm³": 49.3, "1e20 per cm³": 41.8, "1e21 per cm³": 23.5}, "defects_per_cm3_that_lower_it_by": {"a tenth": 4.8e+19, "half": 8.1e+20}, "with_1e20_defects_per_cm3": {"fall_at_300_K_percent": 17, "added_thermal_resistivity_at_300_K_m_K_per_kW": 4.1, "conductivity_at_300_K_with_part_of_the_scattering_W_per_m_K": {"the change of mass alone": 43.7, "the change of the bonds alone": 46.9}, "other_conductivities_W_per_m_K": {"at 200 K": {"pure": 81.1, "with_defects": 60.9}, "at 400 K": {"pure": 36.2, "with_defects": 31.5}, "at 600 K": {"pure": 22.3, "with_defects": 20.4}, "with boundaries that limit free paths to 20 nm, at 300 K": {"pure": 20.0, "with_defects": 17.9}, "with boundaries that limit free paths to 100 nm, at 300 K": {"pure": 33.5, "with_defects": 28.0}, "with boundaries that limit free paths to 1000 nm, at 300 K": {"pure": 44.8, "with_defects": 36.6}}, "below_which_half_of_the_heat_is_carried_by_relaxation_times_at_300_K": {"frequency_THz": {"pure": 6.9}, "free_path_nm": {"pure": 30}}, "mean_scattering_rates_of_phonons_at_300_K_per_ns": {"2 THz": {"by_the_defects": 0.2, "by_their_mass_alone": 0.2, "by_their_bonds_alone": 0.028, "in_the_pure_crystal": 55}, "3 THz": {"by_the_defects": 1.3, "by_their_mass_alone": 1.4, "by_their_bonds_alone": 0.12, "in_the_pure_crystal": 150}, "4 THz": {"by_the_defects": 8.2, "by_their_mass_alone": 7.0, "by_their_bonds_alone": 0.28, "in_the_pure_crystal": 290}, "6 THz": {"by_the_defects": 160, "by_their_mass_alone": 130, "by_their_bonds_alone": 2.0, "in_the_pure_crystal": 310}, "8 THz": {"by_the_defects": 43, "by_their_mass_alone": 36, "by_their_bonds_alone": 36, "in_the_pure_crystal": 350}, "12 THz": {"by_the_defects": 84, "by_their_mass_alone": 17, "by_their_bonds_alone": 82, "in_the_pure_crystal": 550}}}, "lowest_resonance": {"frequency_THz": 5.9}, "the_guest's_neighbours": [{"to": "6 O"}], "Mg's_neighbours_in_the_pure_crystal": [{"to": "6 O", "distance_Å": 2.1, "stretching_constant_eV_per_Å2": 1.3}], "principal_stiffnesses_against_moving_that_atom_alone_eV_per_Å2": {"Fe": [13.4, 13.4, 13.4], "Mg in the pure crystal": [11.8, 11.8, 11.8]}}}, "structure": {"host": {"cell_in_Å": {"r²SCAN": {"a": 4.193}, "HSE06": {"a": 4.197}, "PBEsol": {"a": 4.208}}, "sites_in_r²SCAN": [["Mg", "4a", 0.0, 0.0, 0.0], ["O", "4b", 0.5, 0.5, 0.5]], "starting_structure": "a measured one from the Crystallography Open Database"}, "the_guest's_place_in_r²SCAN_as_fractions_of_the_cell": [0.0, 0.0, 0.0], "nearby_atoms_in_r²SCAN_in_Å_from_the_guest_with_x_along_a_and_y_in_the_plane_of_a_and_b": [["Fe", 0.0, 0.0, 0.0], ["O", 0.0, 0.0, 2.05], ["O", 0.0, 2.05, 0.0], ["O", -2.05, 0.0, 0.0], ["O", 2.05, 0.0, 0.0], ["O", 0.0, -2.05, 0.0], ["O", 0.0, 0.0, -2.05], ["Mg", 2.12, 2.12, 0.0], ["Mg", -2.12, -2.12, 0.0], ["Mg", -2.12, 0.0, -2.12], ["Mg", 0.0, 2.12, -2.12], ["Mg", 2.12, 0.0, 2.12], ["Mg", 0.0, -2.12, 2.12], ["Mg", 2.12, -2.12, 0.0], ["Mg", 0.0, -2.12, -2.12], ["Mg", 2.12, 0.0, -2.12], ["Mg", -2.12, 2.12, 0.0], ["Mg", -2.12, 0.0, 2.12], ["Mg", 0.0, 2.12, 2.12]]}, "notes": {"on all the methods": ["These values are for this defect alone, spread at random, with no clusters or precipitates. The higher concentrations may be far more than the crystal can dissolve.", "A charged defect comes with free carriers or with other defects that balance its charge, and their own scattering is left out, as is any heat that carriers conduct. For a shallow dopant, the free carriers can scatter more than the dopant does.", "The charge's pull on the ions is included only within the supercell. In 16 tests in r²SCAN, carrying it on to 11 Å by Coulomb's law typically raised the added resistivity by about 10% (from −4 to +21%), so it's probably a little low here, unless other charges screen that pull. The rates at the lowest frequencies typically rose by half, and at most nearly threefold, while some others fell. In 56 more tests it moved the lowest resonance by over 10% in about a tenth, and at most by a factor of two.", "Scattering by the defect's spin, or by its hopping between equivalent distortions, is left out.", "Spin–orbit coupling is left out.", "In r²SCAN, the added resistivity at 1e20 per cm³ changes by 0.76% without the finest mesh of wavevectors, by relaxation times, and by 3.7% if the second neighbours' own force constants come from the strain alone.", "The pure crystal's own force constants and scattering rates were calculated once beforehand, in 138 core-hours, which the runs below leave out.", "VASP prints its BRMIX warning once in a charged cell's first, rough run, since that starts from neutral atoms' density. That one is harmless."]}, "run_times": ["r²SCAN relaxation in VASP, 2 runs (64 to 216 atoms): 424 to 1,780 s each on 32 vCPUs (AMD EPYC).", "r²SCAN relaxation in VASP (64 atoms): 95 s on 16 vCPUs (Intel Xeon).", "r²SCAN force constants in VASP (64 atoms): 1,084 s on 16 vCPUs (AMD EPYC).", "the change in the force constants, and the supercell's stability, 4 runs: 2 to 3 s each on 4 vCPUs (AMD EPYC).", "r²SCAN force constants in VASP, 2 runs (216 atoms): 2,242 to 4,541 s each on 32 vCPUs (AMD EPYC, Intel Xeon).", "the T-matrix, and the Boltzmann equation in phono3py, 3 runs: 261 to 417 s each on 16 vCPUs (AMD EPYC, Intel Xeon).", "the scattering's phase shifts, for any resonances, 3 runs: 66 to 70 s each on 16 vCPUs (AMD EPYC, Intel Xeon).", "HSE06 relaxation in VASP (64 atoms): 552 s on 16 vCPUs (AMD EPYC).", "HSE06 single point, with the orbitals' phases, in VASP (64 atoms): 195 s on 16 vCPUs (Intel Xeon).", "HSE06 force constants in VASP (64 atoms): 2,088 s on 16 vCPUs (AMD EPYC).", "PBEsol relaxation in VASP (64 atoms): 94 s on 16 vCPUs (Intel Xeon).", "PBEsol force constants in VASP (64 atoms): 329 s on 16 vCPUs (AMD EPYC)."]}